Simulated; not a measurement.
{"formula": "Cs5SiP3", "space_group": "Pnma", "property": "relaxed structure and formation energy", "method": {"name": "r²SCAN+rVV10", "program": "dft", "known_error": "On compounds with a large volume per atom in our tests, it missed measured formation enthalpies by 0.06 eV per atom and volumes by 1.7% on average. Its competing phases and elements may have used one too. Put on one zero, their energies agreed within 0.13 meV per atom in nine of ten, but about one magnetic run in fifty ended in another state."}, "notes": ["The hull is built from a list of measured and predicted phases of these elements, in the same method. Most of those were relaxed by a learned potential and then loosely by DFT, which in a few left the potential's cell as it was.", "A label such as Cs1 counts that element's sites, in the structure's order.", "The formation energy is relative to bcc Cs, diamond Si and black P (measured enthalpies usually start from red P or else from white P, which lies higher).", "Our list of phases has no other structure of this formula, so none was compared."], "caution": "Some of these results are doubtful; see the notes after them.", "structure": {"cell": {"a": 14.034, "b": 5.961, "c": 15.394}, "sites": [["Cs", "4c", 0.0468, 0.25, 0.1543], ["Cs", "4c", 0.0625, 0.25, 0.4529], ["Cs", "4c", 0.1199, 0.25, 0.6884], ["Cs", "4c", 0.2762, 0.25, 0.2966], ["Cs", "4c", 0.3543, 0.25, 0.5513], ["Si", "4c", 0.2604, 0.25, 0.9367], ["P", "4c", 0.1062, 0.25, 0.9152], ["P", "4c", 0.3066, 0.25, 0.0723], ["P", "4c", 0.3634, 0.25, 0.8292]], "relaxed_in": "r²SCAN+rVV10", "before_relaxation": {"source": "a measured one from the Crystallography Open Database", "space_group": "Pnma", "cell": {"a": 14.144, "b": 5.995, "c": 15.5}, "sites": [["Cs", "4c", 0.0473, 0.25, 0.1518], ["Cs", "4c", 0.0623, 0.25, 0.4516], ["Cs", "4c", 0.1173, 0.25, 0.6879], ["Cs", "4c", 0.2762, 0.25, 0.2949], ["Cs", "4c", 0.354, 0.25, 0.5505], ["Si", "4c", 0.2602, 0.25, 0.936], ["P", "4c", 0.108, 0.25, 0.9141], ["P", "4c", 0.3066, 0.25, 0.0702], ["P", "4c", 0.3627, 0.25, 0.8284]]}}, "values": {"formation_energy_eV_per_atom": -0.584, "energy_above_hull_meV_per_atom": 0, "cohesive_energy_eV_per_atom": 2.73, "band_gap_eV": 1.07, "gap_is_direct": false, "least_direct_gap_eV": 1.32, "density_g_per_cm3": 4.05, "volume_Å3_per_atom": 35.77, "magnetic_order": "none", "dimensions_of_bonding": 3, "is_polar": false, "nearest_neighbours_Å": {"Si–P": 2.19, "Cs–P": 3.48, "Cs–Cs": 3.65}, "neighbours": {"Cs1": "8 Cs at 3.65 to 4.60 Å, 6 P at 3.77 to 4.21 Å and 1 Si at 4.50 Å [distorted CsP₆ trigonal prism]", "Cs2": "6 P at 3.61 to 4.36 Å, 8 Cs (4 at 3.71 to 3.85 and 4 at 4.37 to 4.60 Å) and 3 Si (2 at 3.89 and 1 at 4.57 Å)", "Cs3": "5 P at 3.50 to 4.05 Å, 8 Cs (4 at 3.71 to 3.91 and 4 at 4.49 to 4.50 Å) and 1 Si at 4.30 Å", "Cs4": "5 P (1 at 3.48, 2 at 3.60 and 2 at 3.87 Å), 5 Cs at 3.71 to 3.89 Å and 2 Si at 3.71 Å", "Cs5": "6 P (5 at 3.57 to 3.75 and 1 at 4.28 Å), 5 Cs at 3.65 to 4.16 Å and 2 Si at 3.82 Å", "Si": "3 P (2 at 2.19 and 1 at 2.20 Å) [SiP₃ trigonal plane]", "P1 and P2": "1 Si at 2.19 Å and 9 Cs at 3.48 to 3.95 Å", "P3": "1 Si at 2.20 Å and 10 Cs at 3.60 to 4.36 Å"}, "lowest_mixture_of_other_formulas": [{"formula": "Cs2SiP2", "space_group": "Ibam", "share_of_atoms": 0.556, "formation_energy_eV_per_atom": -0.642, "structure_is_from": "the Materials Project"}, {"formula": "Cs3P", "space_group": "P6_3cm", "share_of_atoms": 0.444, "formation_energy_eV_per_atom": -0.35, "structure_is_by_analogy": true}], "energy_above_that_mixture_meV_per_atom": -72}, "measured": ["Measured at an unlisted temperature: a = 14.144 Å, b = 5.995 Å and c = 15.500 Å (Eisenmann et al., Angewandte Chemie, 1990; COD 1008429). The relaxed volume is 2.0% smaller. In the measured cell, the relaxed fractional coordinates put every atom within 0.04 Å of its measured place.", "Measured: volume 36.51 Å³/atom (diffraction)."], "notes_on_the_results": {"notes": ["DFT reaches this structure both by itself and after a learned potential has taken the relaxation's first steps. No distortion of lower symmetry was looked for, except any that an order of spins or orbitals brings, so the crystal may be unstable against one.", "The relaxed crystal is itself among the listed phases, one from the Materials Project, and the Materials Project or the COD lists a sample in its space group.", "No moments survive from a start with parallel spins.", "The band gap is indirect, from a point near k = (0, 0, 0.33) to a point near k = (0, 0.47, 0). The least direct gap lies at a point near k = (0, 0.44, 0.16). Here k is in the reciprocal axes of the conventional cell.", "At its size, the gap in r²SCAN+rVV10 is typically 20 to 40% too narrow, by our tests, and can be under half the real one."]}, "run_times": {"relaxation_and_ground_state": ["The learned potential PET-MAD, first guess at the structure, which DFT may not use (36 atoms): 14 s on 4 vCPUs (Intel Xeon).", "r²SCAN+rVV10 single point, 2 runs (36 atoms, 8 k-points, spin-polarised): 21 to 22 s each on 16 vCPUs (AMD EPYC).", "r²SCAN+rVV10 relaxation, 3 runs (36 atoms): from 15 s (6 k-points, 4 steps) to 24 s (32 k-points, 2 steps) on 16 vCPUs (AMD EPYC), summing to 63 s.", "r²SCAN+rVV10 single point with band energies, 3 runs (36 atoms, 8 k-points): from 21 s (bands at 21 k-points) to 31 s (bands at 24 k-points) on 16 vCPUs (AMD EPYC), summing to 75 s.", "Together these used 49 vCPU-minutes."]}}